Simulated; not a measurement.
{"formula": "Ca2(OH)2IBr", "space_group": "Cm", "property": "electric field gradients and quadrupole couplings", "method": {"name": "r²SCAN", "program": "dft", "known_error": "In our tests on 74 crystals, 83 quadrupole couplings of various elements lay typically 10% from the measured ones, and within 25% four times in five, though small ones can be far off."}, "notes": ["The gradients are for atoms at rest. Vzz is the tensor's principal value of largest size. A coupling is the size of eQVzz/h, for the isotope's tabulated quadrupole moment Q (Stone, IAEA, INDC(NDS)-0833, 2021). A site's number counts its element's sites in the structure's order.", "Spin–orbit coupling is left out, which can move the gradients at and beside I. In our tests it moved some heavy elements' by next to nothing, and Bi's in Bi₂Se₃ by over half.", "Our tests had no ²H. Where water or a CH₃, NH₃ or NH₄ group turns, a measured coupling is an average, and can be far smaller.", "The remaining notes are on the crystal's structure and ground state.", "The gap in r²SCAN is typically 20 to 30% too narrow, by our tests.", "With spin–orbit coupling a gap in r²SCAN is usually too narrow, so it needn't be nearer the real one than the gap without."], "caution": "Some of these results are doubtful; see the notes after them.", "values": {"sites": {"Ca1": {"Vzz_1e21_V_per_m2": 3.73, "asymmetry": 0.69, "isotope": "43Ca", "quadrupole_coupling_size_MHz": 3.68, "highest_NQR_line_MHz": 0.75}, "Ca2": {"Vzz_1e21_V_per_m2": 3.78, "asymmetry": 0.51, "isotope": "43Ca", "quadrupole_coupling_size_MHz": 3.73, "highest_NQR_line_MHz": 0.777}, "O1": {"Vzz_1e21_V_per_m2": 12.1, "asymmetry": 0.02, "isotope": "17O", "quadrupole_coupling_size_MHz": 7.49, "highest_NQR_line_MHz": 2.25}, "O2": {"Vzz_1e21_V_per_m2": 12.6, "asymmetry": 0.02, "isotope": "17O", "quadrupole_coupling_size_MHz": 7.82, "highest_NQR_line_MHz": 2.35}, "H1": {"Vzz_1e21_V_per_m2": 4.32, "asymmetry": 0.01, "isotope": "2H", "quadrupole_coupling_size_MHz": 0.299, "highest_NQR_line_MHz": 0.225}, "H2": {"Vzz_1e21_V_per_m2": 4.42, "asymmetry": 0.01, "isotope": "2H", "quadrupole_coupling_size_MHz": 0.305, "highest_NQR_line_MHz": 0.23}, "I": {"Vzz_1e21_V_per_m2": -6.24, "asymmetry": 0.99, "isotope": "127I", "quadrupole_coupling_size_MHz": 104, "highest_NQR_line_MHz": 27.5}, "Br": {"Vzz_1e21_V_per_m2": 0.89, "asymmetry": 0.86, "Vzz_axis": "at 17° to its shortest bond (to Ca)", "isotope": "79Br", "quadrupole_coupling_size_MHz": 6.68, "highest_NQR_line_MHz": 3.72}}}, "structure": {"cell": {"a": 12.087, "b": 4.051, "c": 6.929, "beta": 108.93}, "sites": [["Ca", "2a", 0, 0, 0], ["Ca", "2a", 0.441, 0, 0.5583], ["O", "2a", 0.5535, 0, 0.8974], ["O", "2a", 0.8806, 0, 0.657], ["H", "2a", 0.6372, 0, 0.9256], ["H", "2a", 0.7972, 0, 0.6321], ["I", "2a", 0.309, 0, 0.081], ["Br", "2a", 0.1039, 0, 0.4568]], "relaxed_in": "r²SCAN", "starting_structure": "a calculated one from the Open Quantum Materials Database"}, "ground_state": {"method": "r²SCAN", "program": "dft", "energy_above_hull_meV_per_atom": 6, "magnetic_order": "none"}, "notes_on_the_results": {"notes": ["By Löwdin's projections, Br's p orbital along the axis of Vzz holds 1.84 electrons, and the two across it 1.86 each on average. These counts move charge from anions to cations, so they compare only between sites with like neighbours, and to about 0.03 electron. In our tests an imbalance of under 0.2 electron followed the gradient poorly.", "Where the asymmetry is near 1, Vzz's sign and axis say little.", "The remaining notes are on the crystal's structure and ground state.", "The crystal's relaxation moved far from the starting structure."]}, "run_times": {"this_property": ["r²SCAN single point with electric field gradients (8 atoms, 240 k-points): 26 s on 4 vCPUs (Intel Xeon).", "r²SCAN single point (8 atoms, 240 k-points): 27 s on 4 vCPUs (Intel Xeon).", "Together these used 3.5 vCPU-minutes."]}}